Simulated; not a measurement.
{"formula": "Ga2AsP", "space_group": "R3m", "property": "large polarons", "method": {"name": "r²SCAN, by Fröhlich's model and Feynman's solution of it, from the band masses, the Born charges and the vibrations at Γ", "program": "dft", "known_error": "In our tests on six simple semiconductors and halides, the electrons' coupling lay within 20% of the value that follows from measurements in five (listed by Devreese, arXiv:cond-mat/0004497) and was half of it in CuCl (whose measured phonon we took from memory), and holes, edges of d or f bands and compounds of Pb, Bi or Po weren't tested."}, "notes": ["Spin–orbit coupling is left out. Where the edge is made of the p, d or f levels of As, it can change a mass severalfold, and the other values change with the mass.", "Masses are in electron masses, at the polar phonons' energy from each band edge, and α is the Fröhlich coupling. The model leaves out short-range forces, which can trap a carrier whatever its α.", "Here k is in the reciprocal vectors of the cell that is given.", "The remaining notes are on the crystal's structure and ground state.", "The gap in r²SCAN is typically 20 to 30% too narrow, by our tests."], "caution": "Some of these results are doubtful; see the notes after them.", "structure": {"cell": {"a": 3.93, "c": 19.261}, "sites": [["Ga", "3a", 0, 0, 0], ["Ga", "3a", 0, 0, 0.4952], ["As", "3a", 0, 0, 0.6224], ["P", "3a", 0, 0, 0.1226]], "relaxed_in": "r²SCAN", "starting_structure": "a calculated one from the Materials Project"}, "values": {"electron_frohlich_coupling": 0.106, "electron_polaron_binding_meV": 4.5, "electron_polaron_mass_m_e": 0.14, "hole_frohlich_coupling": 0.169, "hole_polaron_binding_meV": 7.2, "hole_polaron_mass_m_e": 0.33, "mean_longitudinal_polar_phonon_meV": 42}, "ground_state": {"method": "r²SCAN", "program": "dft", "energy_above_hull_meV_per_atom": 10, "magnetic_order": "none"}, "notes_on_the_results": {"notes": ["ε∞ is 10.33 and ε₀ is 12.3, and 1/ε∞ − 1/ε₀, as a mean over directions, is 0.0158. The longitudinal polar modes that screen most lie between 34 and 47 meV.", "Electrons, at Γ: the conductivity mass is 0.13, and α uses ⟨√m⟩² = 0.14. Summed over the polar modes, α is 0.11, and with a mean phonon of 42 meV the length √(ħ/2mω) is 25.5 Å. The polaron is bound by 4.5 meV, and its mass is 0.14. Another valley at the zone-boundary point k = (0, 0.5, 1), 0.08 eV further from the gap, is left out.", "Holes, at Γ: the conductivity mass is 0.32, and α uses ⟨√m⟩² = 0.36, over 2 bands. Summed over the polar modes, α is 0.17, and with a mean phonon of 42 meV the length √(ħ/2mω) is 15.9 Å. The polaron is bound by 7.2 meV, and its mass is 0.33. With the band's anisotropy, the coupling is taken to add to the polaron's mass as α = 0.19 would in a round band. By direction and band, the masses run from about 0.066 to 2.0 or more, so one mass stands for them only roughly.", "With so narrow a calculated gap, ε∞ and a light band's mass can be far off, and the polarons' values with them.", "The remaining notes are on the crystal's structure and ground state.", "Another structure of this formula, one from Alexandria in space group I-42d, lies 6 meV per atom below the crystal."]}, "run_times": {"this_property": ["r²SCAN DFPT Γ-point phonons, permittivity and Born charges with their ground state (4 atoms, 256 k-points, 864-point k-mesh for the density and further k-points of its own for the field's response): 1.8 min on 4 vCPUs (AMD EPYC).", "r²SCAN single point with band energies, 3 runs (4 atoms, 108 k-points): from 5 s (bands at 5 k-points) to 7 s (bands at 56 k-points) on 4 vCPUs (AMD EPYC), summing to 18 s.", "Together these used 8.5 vCPU-minutes."]}}